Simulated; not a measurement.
{"series": "Rh(cod)* → Rh(cyclo[CH2CH2CHCHCH2CHCHCH])* + H* (cod is 1,5-cyclooctadiene, C8H12), on the clean faces of conductors", "what_changes": "the face", "about": "These values are gathered from the members' own records, and the series may have further members that aren't given here. A pair of members is compared in the methods that have both. The methods disagree on it if two put it in opposite orders, each by more than any stated margin, and it's otherwise too close to tell if one is within that margin. Signs are counted likewise. A percentage is null where the mean size is within the margin. Agreement between methods doesn't show that they're right.", "quantities": [{"quantity": "the reaction's energy, in eV", "methods_and_checks": ["Plane-wave PAW DFT. rev-vdW-DF2 made the structures and vibrations, from starts that learned potentials proposed, and r²SCAN+rVV10, optB88-vdW and RPBE are single points on those structures. optB88-vdW is close kin to rev-vdW-DF2, so their agreement shows little, and RPBE has no dispersion, so it binds large fragments too weakly. A star marks what is adsorbed. Each fragment is alone in its cell on a clean face, where a film that grows is crowded and rough. Energies are electronic, with no zero-point energy unless they say so. Against 9 binding energies of H, O and small molecules on Ru, Rh and Ir, derived from measurements, the mean absolute error was 0.33 eV (29% of the mean size) in rev-vdW-DF2, 0.49 (43%) in r²SCAN+rVV10, 0.33 (29%) in optB88-vdW and 0.29 (25%) in RPBE. In rev-vdW-DF2, all of them were too strong. RPBE's error is mostly that of NH₃ and two alkanes, which it binds too weakly or not at all. In rev-vdW-DF2, 7 differences between them of over 0.2 eV (0.61 on average) were 25% off, and 100% had the right sign. So rev-vdW-DF2 missed our pass mark (0.2 eV and 25%, with differences under 50% off and 85% right in sign). Trends between faces are barely tested. No measured case had a halogen, a precursor or a large ligand, or was on Mo or a compound. In all 26 whole reactions that were checked against tabulated enthalpies (of metal halides, carbonyls and RuO₄), all four methods put the way from the gaseous precursor to the film too far uphill, by a mean 1.6 to 1.9 eV a molecule (47% to 57% of the mean size). Their spread doesn't show this error, and how it's shared among the steps is unknown."], "members": [{"member": "Rh(100)", "rev-vdW-DF2": 0.06, "r²SCAN+rVV10": -0.15, "optB88-vdW": 0.23, "RPBE": 0.67}, {"member": "Rh(111)", "rev-vdW-DF2": 0.12, "r²SCAN+rVV10": 0.09, "optB88-vdW": 0.18, "RPBE": 0.2}, {"member": "Rh(211)", "rev-vdW-DF2": -0.23, "r²SCAN+rVV10": -0.33, "optB88-vdW": -0.11, "RPBE": -0.01}], "agreement": {"margin": 0.05, "all methods but RPBE": {"on_each_member's_sign": {"agree": 2, "disagree": 1}, "on_each_pair's_order": {"agree": 2, "disagree": 0, "too_close_to_tell": 1}}, "all methods": {"on_each_member's_sign": {"agree": 1, "disagree": 1, "too_close_to_tell": 1}, "on_each_pair's_order": {"agree": 2, "disagree": 1}}, "r²SCAN+rVV10 against rev-vdW-DF2": {"on_each_member's_sign": {"agree": 2, "disagree": 1}, "on_each_pair's_order": {"agree": 3, "disagree": 0}, "mean_difference": -0.113, "mean_absolute_difference_as_percent_of_the_mean_size": 82.9, "mean_absolute_difference_in_changes_between_members_as_percent_of_their_mean_size": 51.4}, "optB88-vdW against rev-vdW-DF2": {"on_each_member's_sign": {"agree": 3, "disagree": 0}, "on_each_pair's_order": {"agree": 2, "disagree": 0, "too_close_to_tell": 1}, "mean_difference": 0.117, "mean_absolute_difference_as_percent_of_the_mean_size": 85.4, "mean_absolute_difference_in_changes_between_members_as_percent_of_their_mean_size": 31.4}, "RPBE against rev-vdW-DF2": {"on_each_member's_sign": {"agree": 2, "disagree": 0, "too_close_to_tell": 1}, "on_each_pair's_order": {"agree": 2, "disagree": 1}, "mean_difference": 0.303, "mean_absolute_difference_as_percent_of_the_mean_size": 222.0, "mean_absolute_difference_in_changes_between_members_as_percent_of_their_mean_size": 151.4}}}, {"quantity": "the barrier, as the rise from the reactants to the highest of them, the top and the products, in eV", "methods_and_checks": ["Plane-wave PAW DFT. rev-vdW-DF2 made the structures and vibrations, from starts that learned potentials proposed, and r²SCAN+rVV10, optB88-vdW and RPBE are single points on those structures. optB88-vdW is close kin to rev-vdW-DF2, so their agreement shows little, and RPBE has no dispersion, so it binds large fragments too weakly. A star marks what is adsorbed. Each fragment is alone in its cell on a clean face, where a film that grows is crowded and rough. Energies are electronic, with no zero-point energy unless they say so. Against 15 barriers of small molecules on Ru, Rh, Ir and NiAl, derived from measurements (three are those of functionals that match molecular beams, one of them RPBE), the mean absolute error was 0.41 eV (46% of the mean size) in rev-vdW-DF2, 0.50 (55%) in r²SCAN+rVV10, 0.35 (39%) in optB88-vdW and 0.16 (18%) in RPBE. On average rev-vdW-DF2 put the 7 from the gas 0.56 eV (77%) too low, the 5 splittings on the surface 0.29 eV (31%) too low and the 3 recombinations 0.28 eV (22%) too high. In rev-vdW-DF2, 29 differences between them of over 0.2 eV (0.87 on average) were 58% off, and 86% had the right sign. So rev-vdW-DF2 missed our pass mark (0.2 eV and 25%, with differences under 50% off and 85% right in sign). RPBE met it. Trends between faces are barely tested. No measured case had a halogen, a precursor or a large ligand, or was on Mo or a silicide. In all 26 whole reactions that were checked against tabulated enthalpies (of metal halides, carbonyls and RuO₄), all four methods put the way from the gaseous precursor to the film too far uphill, by a mean 1.6 to 1.9 eV a molecule (47% to 57% of the mean size). Their spread doesn't show this error, and how it's shared among the steps is unknown."], "members": [{"member": "Rh(100)", "rev-vdW-DF2": 0.84, "r²SCAN+rVV10": 0.73, "optB88-vdW": 0.97, "RPBE": 1.28}, {"member": "Rh(111)", "rev-vdW-DF2": 0.98, "r²SCAN+rVV10": 0.9, "optB88-vdW": 1.06, "RPBE": 1.36}, {"member": "Rh(211)", "rev-vdW-DF2": 0.53, "r²SCAN+rVV10": 0.5, "optB88-vdW": 0.66, "RPBE": 0.69}], "agreement": {"margin": 0.05, "all methods but RPBE": {"on_each_member's_sign": {"agree": 3, "disagree": 0}, "on_each_pair's_order": {"agree": 3, "disagree": 0}}, "all methods": {"on_each_member's_sign": {"agree": 3, "disagree": 0}, "on_each_pair's_order": {"agree": 3, "disagree": 0}}, "r²SCAN+rVV10 against rev-vdW-DF2": {"on_each_member's_sign": {"agree": 3, "disagree": 0}, "on_each_pair's_order": {"agree": 3, "disagree": 0}, "mean_difference": -0.0733, "mean_absolute_difference_as_percent_of_the_mean_size": 9.4, "mean_absolute_difference_in_changes_between_members_as_percent_of_their_mean_size": 17.8}, "optB88-vdW against rev-vdW-DF2": {"on_each_member's_sign": {"agree": 3, "disagree": 0}, "on_each_pair's_order": {"agree": 3, "disagree": 0}, "mean_difference": 0.113, "mean_absolute_difference_as_percent_of_the_mean_size": 14.5, "mean_absolute_difference_in_changes_between_members_as_percent_of_their_mean_size": 11.1}, "RPBE against rev-vdW-DF2": {"on_each_member's_sign": {"agree": 3, "disagree": 0}, "on_each_pair's_order": {"agree": 3, "disagree": 0}, "mean_difference": 0.327, "mean_absolute_difference_as_percent_of_the_mean_size": 41.7, "mean_absolute_difference_in_changes_between_members_as_percent_of_their_mean_size": 62.2}}}]}